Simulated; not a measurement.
{"formula": "NiNb2O6", "space_group": "Pbcn", "property": "orbital make-up of the electronic states", "method": {"name": "r²SCAN+U (U = 2.4 eV on Ni), with Löwdin's projections of the states", "program": "our DFT code", "known_error": "In our tests on eleven compounds of Cr to Ni, VASP's U, which acts on other orbitals than our DFT code's, gave the d states 1 to 9 points more of the valence edge, in one made the lowest empty state another band's, and moved the d states' centre up by up to 0.4 eV and the anion's p down by up to 0.6 in the five where those were compared, while another choice of orbitals often changes a share by 10 to 60% of itself."}, "notes": ["Our DFT code projects the states on free atoms' orbitals, made orthogonal by Löwdin's method, and our own script averages over energy, so counts and shares are approximate.", "A shell's centre is the mean energy of the middle 80% of its filled states, over all its element's atoms, and its marks are the means around their 10% and 90% points. Its count includes its share of the bonds, so a formally empty shell has one too.", "What a shell has below the lowest energy that is counted, as in the 2s bands of N, O and F, is left out, so its count can be short.", "Energies are from the valence-band top, and states are counted down to −12 eV. A shell may have gaps between its marks, so its centre is a mean and needn't be a level. Weight in a distant band can pull a mark far out, and the centre too.", "The U lowers the filled states of the shell that it acts on and raises the empty ones, so these figures depend on its size.", "The shares of the highest filled and the lowest empty state are means over any states that are degenerate with them. Those within 0.3 eV can differ, since a flatter band nearby can outweigh that state.", "The rest of the states lies in shells that aren't named, such as most elements' outer s, or in no orbital, as between the atoms. Most metals' empty p shells aren't projected on, so their neighbours' counts and shares take in part of that weight.", "The remaining notes are on the crystal's structure and ground state.", "In our tests on oxides of divalent Mn or Ni, the gap in r²SCAN with a U was mostly too narrow, by up to 1.8 eV.", "r²SCAN+U can choose the wrong magnetic order, or give one to a crystal that really has none."], "caution": "The crystal's structure or ground state is in some doubt; see the notes after the results.", "structure": {"cell": {"a": 14.083, "b": 5.701, "c": 5.021}, "sites": [["Ni", "4c", 0, 0.1545, 0.25], ["Nb", "8d", 0.1588, 0.3174, 0.7456], ["O", "8d", 0.0787, 0.1156, 0.9108], ["O", "8d", 0.0945, 0.3929, 0.4213], ["O", "8d", 0.2442, 0.3763, 0.0751]], "relaxed_in": "r²SCAN+U (U = 2.4 eV on Ni)", "starting_structure": "a measured one from the Crystallography Open Database"}, "values": {"filled_shells": {"Ni 3d": {"electrons_per_atom": 8.2, "centre_eV": -2.31, "lower_mark_eV": -5.0, "upper_mark_eV": -0.6}, "Nb 4d": {"electrons_per_atom": 2.5, "centre_eV": -3.89, "lower_mark_eV": -5.4, "upper_mark_eV": -1.5}, "O 2p": {"electrons_per_atom": 4.9, "centre_eV": -2.72, "lower_mark_eV": -5.1, "upper_mark_eV": -0.8}}, "shares_within_0.3_eV_of_the_valence_band_top_percent": {"O 2p": 71, "Ni 3d": 22, "Nb 4d": 4, "the rest": 2}, "shares_within_0.3_eV_of_the_conduction_band_bottom_percent": {"Nb 4d": 59, "Ni 3d": 27, "O 2p": 9, "the rest": 4}, "shares_of_the_highest_filled_state_percent": {"O 2p": 73, "Ni 3d": 21, "Nb 4d": 4, "the rest": 2}, "shares_of_the_lowest_empty_state_percent": {"Nb 4d": 64, "Ni 3d": 26, "O 2p": 6, "the rest": 4}, "other_spins_edge_below_the_valence_band_top_eV": 0.29, "other_spins_edge_above_the_conduction_band_bottom_eV": 0.37, "top_and_bottom_have_opposite_spins": true}, "ground_state": {"method": "r²SCAN+U", "program": "our DFT code", "energy_above_hull_meV_per_atom": 0, "magnetic_order": "ferromagnetic", "kind_of_order_is_decided_in_this_method": false}, "notes_on_the_results": {"notes": ["The remaining notes are on the crystal's structure and ground state.", "The magnetic order is undecided, since the lowest states are too close to rank with confidence.", "The gap depends on the order: in r²SCAN+U and on the same k-points, another state, with opposed spins and no net moment, has a gap that is 0.15 eV wider."]}, "run_times": {"this_property": ["Our DFT code, r²SCAN+U single point with density of states (36 atoms, 75 k-points, 440-point k-mesh for the density of states, spin-polarised): 3.0 min on 16 vCPUs (Intel Xeon)."]}}